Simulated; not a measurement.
{"formula": "Mg3N2", "space_group": "Ia-3", "property": "self-trapping of a carrier as a small polaron", "of": {"carrier": "electron"}, "method": {"name": "r²SCAN supercell at one k-point, searched from several distortions in PBEsol, with the carrier's self-interaction avoided by taking its energy from an orbital of the distorted, neutral cell and its forces from a run with a twentieth of it", "program": "VASP 6.6.1, with our DFT code for the permittivities", "known_error": "In 34 cases in oxides and halides, of which only three were free holes, it agreed with measurement on whether a carrier traps itself."}, "notes": ["A starting distortion around a single atom was calculated for Mg, and for no other element.", "The remaining notes are on the crystal's structure and ground state.", "The gap in r²SCAN is typically 20 to 30% too narrow, by our tests."], "values": {"trapping_energy_eV": 0.0}, "structure": {"cell": {"a": 9.932}, "sites": [["Mg", "48e", 0.0978, 0.139, 0.6323], ["N", "8a", 0, 0, 0], ["N", "24d", 0.2808, 0, 0.25]], "relaxed_in": "r²SCAN", "starting_structure": "a calculated one from the Materials Project"}, "ground_state": {"method": "r²SCAN", "program": "our DFT code", "energy_above_hull_meV_per_atom": 0, "magnetic_order": "none"}, "notes_on_the_results": {"notes": ["The supercell has 80 atoms, and its images lie 9.9 Å apart. In that cell, at one mean-value k-point, away from Γ, VASP relaxed two starting distortions with PBEsol, in which none bound the electron, and then the likeliest of them with r²SCAN. In r²SCAN, at that k-point, the undistorted cell's lowest empty orbital is 74% on N and 26% on Mg, counting only what lies within spheres about the atoms, which would miss much of it if it is s-like.", "No self-trapped electron was found. From the likeliest starting structure it spread too far to count as localised in both functionals, even when the forces that it exerts on the atoms were artificially increased. So the trapping energy is given as 0. A large polaron, wider than the cell, isn't ruled out."]}, "run_times": {"this_property": ["Our DFT code, r²SCAN single point (40 atoms, 3×3×3 k-mesh): 6 s on 4 vCPUs (Intel Xeon).", "Our DFT code, r²SCAN DFPT Γ-point phonons, permittivity and Born charges with their ground state (40 atoms, 32 k-points, 32-point k-mesh for the density and further k-points of its own for the field's response): 98 s on 16 vCPUs (AMD EPYC)."]}}